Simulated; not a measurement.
{"formula": "DyPdSn", "space_group": "Pnma", "property": "plasma frequency and Fermi velocity", "method": {"name": "r²SCAN", "program": "Our DFT code and BoltzTraP2 26.3.1", "known_error": "In our tests on 28 metals, its plasma frequencies missed the measured ones by 13% in the median and were mostly too high, most of all in the magnets Fe and FeSn, at 1.7 and 2.6 times the measured."}, "notes": ["BoltzTraP2 interpolated the bands from 2358 irreducible k-points. The sums over the Fermi surface are at 300 K, without spin–orbit coupling. The plasma frequency is Drude's, unscreened. All electrons are taken to have one mean free path λ, which isn't calculated. Correlations that make electrons heavier are left out.", "The remaining notes are on the crystal's structure and ground state.", "A real form can lie above another if it is made at high pressure or temperature. DFT can also misrank two forms, as r²SCAN puts rutile above anatase, and hcp Co above bcc.", "Dy is calculated as trivalent, with its 4f electrons held in the core, so their moment and levels are left out. Its PAW file is pslibrary's, regenerated with an added f projector that was set by agreement with VASP.", "The ground state's values with spin–orbit coupling are our DFT code's without it, plus the changes that VASP finds in r²SCAN, since our DFT code can't add it with our PAW files that hold 4f electrons in the core."], "values": {"plasma_frequency_eV": 3.79, "rms_fermi_velocity_1e5_m_per_s": 5.3, "resistivity_times_mean_free_path_1e-16_ohm_m2": 19.0, "lowest_plasma_frequency_eV": 3.48, "highest_plasma_frequency_eV": 4.29, "resistivity_times_mean_free_path_along_best_axis_1e-16_ohm_m2": 14.6, "resistivity_times_mean_free_path_along_worst_axis_1e-16_ohm_m2": 26.3}, "structure": {"cell": {"a": 7.194, "b": 4.615, "c": 7.912}, "sites": [["Dy", "4c", -0.0095, 0.25, 0.2073], ["Pd", "4c", 0.203, 0.25, 0.5832], ["Sn", "4c", 0.3041, 0.25, 0.9118]], "relaxed_in": "r²SCAN", "starting_structure": "a measured one from the Crystallography Open Database"}, "ground_state": {"method": "r²SCAN", "program": "our DFT code", "energy_above_hull_meV_per_atom": 8, "magnetic_order_without_4f_moments": "none"}, "notes_on_the_results": {"notes": ["The plasma frequency is 4.29 eV along b, 3.57 along a and 3.48 along c, with a root mean square of 3.79. On their own k-mesh, these sums have 0.43 states per eV and atom at the Fermi level.", "The resistivity times λ is 14.6 × 10⁻¹⁶ Ω m² along b, 19.6 along a and 26.3 along c, with a harmonic mean of 19.0.", "The remaining notes are on the crystal's structure and ground state.", "The crystal lies 8 meV per atom above another structure of this formula, one built by analogy with a form of DyPtSn, in space group P-62m."]}, "run_times": {"this_property": ["Our DFT code, r²SCAN single point with band energies, 10 runs (12 atoms, 168 k-points): from 14 s (bands at 60 k-points) to 54 s (bands at 910 k-points) on 16 vCPUs (AMD EPYC), summing to 4.8 min.", "BoltzTraP2, band interpolation and Boltzmann transport, 5 runs (12 atoms, 6 bands): from 5 s (60 irreducible k-points) to 31 s (2,358 irreducible k-points) on 4 vCPUs (AMD EPYC), summing to 54 s.", "Together these used 80 vCPU-minutes."]}}